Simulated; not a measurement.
{"formula": "NaLi2ScBr6", "space_group": "C2", "property": "band gap", "method": {"name": "HSE06, without phonons or spin–orbit coupling, but for the values that name the coupling", "program": "our DFT code"}, "notes": ["The change that spin–orbit coupling makes to the gap is from HSE06 made self-consistent with it.", "Coordinates of k are in the reciprocal axes of the conventional cell."], "values": {"band_gap_eV": 4.6, "gap_type": "indirect", "valence_top_at": "Γ", "conduction_bottom_at": "zone-boundary point k = (0.5, 0.5, −0.5)", "least_direct_gap_eV": 4.67, "least_direct_gap_at": "zone-boundary point k = (0, 1, 0)", "band_gap_with_spin_orbit_eV": 4.41, "least_direct_gap_with_spin_orbit_eV": 4.55}, "structure": {"cell": {"a": 6.712, "b": 11.621, "c": 7.089, "beta": 108.9}, "sites": [["Na", "2a", 0, 0, 0], ["Li", "2b", 0, 0.5032, 0.5], ["Li", "2b", 0, 0.8389, 0.5], ["Sc", "2b", 0, 0.1702, 0.5], ["Br", "4c", 0.2406, 0.0086, 0.7274], ["Br", "4c", 0.2392, 0.3325, 0.7249], ["Br", "4c", 0.2485, 0.1707, 0.2755]], "relaxed_in": "r²SCAN+rVV10", "starting_structure": "a calculated one, made by putting other elements into a structure from the Materials Project or the Crystallography Open Database and relaxing it with the learned potential PET-OMat"}, "ground_state": {"method": "r²SCAN+rVV10", "program": "our DFT code", "energy_above_hull_meV_per_atom": 4, "band_gap_eV": 3.62, "magnetic_order": "none"}, "repeats": [{"of": "relaxation and ground state", "report": ["VASP relaxed NaLi₂ScBr₆ again in r²SCAN+rVV10, from our DFT code's structure but with its own starting spins, with VASP's own PAW files and energies of the elements. Our DFT code's values are in brackets.", "It has space group C2, with a = 6.715 Å (6.712 Å), b = 11.630 Å (11.621 Å), c = 7.074 Å (7.089 Å), β = 108.98° (108.90°), and no atom shifted by more than 0.006 Å within the cell.", "Formation energy: −1.839 eV per atom (−1.832).", "Volume: 26.12 Å³ per atom (26.15).", "Gap in HSE06: 4.61 eV (4.60).", "Gap in r²SCAN+rVV10: 3.63 eV (3.62).", "For the gap, VASP ran HSE06 on a coarse k-mesh. Its gap is corrected by the change in our DFT code's from that mesh to the ground state's, which is under 0.01 eV."], "run_times": {"this_calculation": ["The learned potential PET-OMat, finite-difference Hessian to precondition DFT's relaxation (10 atoms): 13 s on 4 vCPUs (Intel Xeon).", "Our DFT code, HSE06 single point with band energies (10 atoms, 12 k-points, bands at 3 k-points): 12 s on 16 vCPUs (AMD EPYC)."]}}, {"of": "HSE06 with spin–orbit coupling", "report": ["VASP repeated HSE06 on the ground state's structure, at the same band edges and without spin–orbit coupling, and found a gap of 4.61 eV. It ran on a coarse k-mesh. Its gap is corrected by the change in our DFT code's from that mesh to a finer one, which is under 0.01 eV and is included in that figure. In VASP's own runs at those band edges, the coupling moves the gap by −0.18 eV, to 4.42 eV."], "run_times": {"this_calculation": ["Our DFT code, HSE06 single point with band energies (10 atoms, 12 k-points, bands at 3 k-points): 12 s on 16 vCPUs (AMD EPYC)."]}}], "notes_on_the_results": {"on_the_method": {"known_error": "In our tests on ten ionic halides to which it gave 4 to 6 eV, HSE06 was 1.1 to 2.6 eV narrower than the measured band gap."}}, "run_times": {"this_property": ["Our DFT code, HSE06 single point with band energies (10 atoms, 3×3×3 k-mesh, bands at 5 k-points): 14 s on 16 vCPUs (AMD EPYC).", "Our DFT code, r²SCAN+SOC single point with band energies (10 atoms, 3×3×3 k-mesh, with a search for the band edges over many further k-points): 8 s on 16 vCPUs (AMD EPYC).", "Our DFT code, HSE06+SOC single point with band energies (10 atoms, 3×3×3 k-mesh, bands at 2 k-points): 80 s on 16 vCPUs (AMD EPYC).", "Our DFT code, r²SCAN single point, 2 runs (10 atoms): 6 s (32 k-points) and 15 s (160 k-points) on 4 vCPUs (AMD EPYC).", "Our DFT code, r²SCAN single point with band energies (10 atoms, 32 k-points, bands at 83 k-points): 8 s on 16 vCPUs (AMD EPYC).", "Our DFT code, r²SCAN single point with band energies (10 atoms, 32 k-points, bands at 17 k-points): 11 s on 4 vCPUs (AMD EPYC).", "Together these used 31 vCPU-minutes."]}}